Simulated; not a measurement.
{"formula": "ZnTe", "space_group": "F-43m", "property": "second-order optical susceptibility", "method": {"name": "r²SCAN perturbation theory to third order, for the electrons at low frequency with the ions held, on the structure from r²SCAN+rVV10", "program": "The DFT code, with our own scripts for the figures over directions", "known_error": "In our tests on 17 crystals with gaps over 1.5 eV in r²SCAN, a main entry was typically 15% from the one measured with infrared light and at worst 3 times it, in NaNO₂, and small entries were far rougher."}, "notes": ["The response has local fields but no excitons, and keeps r²SCAN's own gap, which is about 1.9 eV on its k-mesh, though a mesh can miss the band edges.", "d is half of χ⁽²⁾, in Voigt's notation with x, y and z along a, b and c. Symmetry, and Kleinman's at low frequency, gives the entries that aren't listed, and all change sign in the inverted crystal.", "A powder's d is Kurtz and Perry's root mean square over orientations, which ignores phase matching. The largest d is a size, without its sign.", "A direction in square brackets is a lattice vector's.", "The values leave out spin–orbit coupling.", "The remaining notes are on the crystal's structure and ground state.", "The gap in r²SCAN+rVV10 is typically 20 to 30% too narrow, by our tests.", "With spin–orbit coupling a gap in r²SCAN+rVV10 is usually too narrow, so it needn't be nearer the real one than the gap without."], "values": {"powder_d_pm_per_V": 45.0, "largest_d_with_pump_and_harmonic_polarised_alike_pm_per_V": 61.5, "light_polarised_for_that_d": "along [111]", "d_pm_per_V": {"d14": 53.3}, "refractive_index": 2.798, "miller_ratio_pm_per_V": 0.141}, "measured": ["Measured: refractive index 2.7 (zincblende, 300 K).", "Measured: refractive index 2.99 (cubic, at 633 nm).", "Measured: refractive index 3.06 (cubic, point group -43m, single crystal, at 589 nm)."], "structure": {"cell": {"a": 6.082}, "sites": [["Zn", "4a", 0, 0, 0], ["Te", "4c", 0.25, 0.25, 0.25]], "relaxed_in": "r²SCAN+rVV10", "starting_structure": "a calculated one from the Materials Project"}, "ground_state": {"method": "r²SCAN+rVV10", "program": "dft", "energy_above_hull_meV_per_atom": 0, "magnetic_order": "none"}, "notes_on_the_results": {"notes": ["Miller's ratio is the powder's d over the cube of the mean linear susceptibility. The run bounds its own numerical error at 1.21 pm/V in an entry of d.", "The remaining notes are on the crystal's structure and ground state.", "The crystal's relaxation began in space group P3_1 with 6 atoms in the primitive cell, and ended within 0.03 Å of the higher symmetry of space group F-43m."]}, "run_times": {"this_property": ["r²SCAN DFPT Raman tensors and χ⁽²⁾ with their ground state (2 atoms, 6×6×6 k-mesh, 8×8×8 k-mesh for the field's response in a reduced basis): 1.9 min on 16 vCPUs (AMD EPYC)."]}}